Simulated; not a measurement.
{"formula": "Na3Y(CO3)3", "space_group": "Ama2", "property": "lattice thermal conductivity", "of": {"temperature_K": 300}, "method": {"name": "the phonons' Boltzmann equation with three-phonon, four-phonon and isotope scattering, and wave-like tunnelling between branches, on forces from r²SCAN", "program": "The DFT code, and phono3py 4.13, with our own scripts for the force constants, the four-phonon rates and the isotopes' scattering", "known_error": "In our test of r²SCAN near 300 K on 7 crystals with such strongly damped phonons, it was typically a factor of 1.4 from the measured value, and mostly too low. Our first tests had four-phonon rates from the quartic constants alone. With this record's method, on r²SCAN's or r²SCAN+rVV10's forces from the DFT code, 68 crystals' conductivities near 300 K lay a median of 12% above their measured values, and missed them by a factor of 1.3 on average. Most of those have no molecular ion."}, "notes": ["The conductivity is a mean over directions, for the perfect lattice as it is at 0 K, whether or not that survives to this temperature.", "The force constants were fitted to the forces in 70 randomly displaced supercells, with Born charges found by perturbation theory with r²SCAN.", "The strongest bonds set the cubic forces' share, which says little of a loosely held atom.", "The carriers' medians are weighted by the heat that each mode carries, and that of the free path needn't be the product of the other two. These medians follow whichever modes still carry the heat, so more scattering can raise them.", "Branches are counted from the lowest at each wavevector.", "The phonons' mesh has 150 wavevectors, and a listed mode's share of the heat is that of all its equivalent wavevectors together. The modes nearest Γ also stand for the longer waves that the mesh misses, so their shares, and those of the lowest frequencies, depend on the mesh.", "Tunnelling between branches is in the conductivity, and is left out of the shares of the heat and of the medians.", "An element's sites are numbered in the order in which the structure lists them.", "Wavevectors q are in the reciprocal axes of the conventional cell.", "The remaining notes are on the crystal's structure and ground state.", "The gap in r²SCAN is typically 20 to 30% too narrow, by our tests."], "caution": "Some of these results are doubtful; see the notes after them.", "structure": {"cell": {"a": 9.85, "b": 10.883, "c": 7.03}, "sites": [["Na", "4a", 0, 0, 0], ["Na", "4b", 0.25, 0.0189, 0.3154], ["Na", "4b", 0.25, 0.2967, 0.4292], ["Y", "4b", 0.25, 0.2281, 0.9279], ["C", "4b", 0.25, 0.0129, 0.7019], ["C", "8c", 0.0016, 0.293, 0.7553], ["O", "4b", 0.25, 0.0116, 0.888], ["O", "4b", 0.25, 0.1183, 0.6208], ["O", "4b", 0.25, 0.4126, 0.1079], ["O", "8c", 0.0135, 0.191, 0.8434], ["O", "8c", 0.1099, 0.3586, 0.732], ["O", "8c", 0.1139, 0.1686, 0.1957]], "relaxed_in": "r²SCAN", "starting_structure": "a measured one from the Crystallography Open Database"}, "values": {"conductivity_W_per_m_K": 1.3, "conductivity_by_axis_W_per_m_K": {"a": 1.5, "b": 1.3, "c": 1.3}, "isotopically_pure_conductivity_W_per_m_K": 1.4, "conductivity_in_100_nm_grains_W_per_m_K": 1.2, "conductivity_by_axis_within_one_100_nm_grain_W_per_m_K": {"a": 1.3, "b": 1.2, "c": 1.1}, "frequency_below_which_heat_is_carried_in_100_nm_grains_cm-1": {"50%": 62, "90%": 190}, "percent_of_heat_by_the_lowest_three_branches_in_100_nm_grains": 65, "lattice_thermal_diffusivity_mm2_per_s": 0.58, "isochoric_heat_capacity_MJ_per_m3_K": 2.32, "heat_carriers": {"median_free_path_nm": null, "median_speed_km_per_s": 3.0, "median_lifetime_ps": null, "percent_of_heat_capacity_that_carries_half_the_heat": null}, "frequency_below_which_heat_is_carried_cm-1": {"50%": 54, "90%": 168}, "percent_of_heat_by_frequency_cm-1": {"0 to 50": 40, "50 to 100": 42, "100 to 150": 7, "150 to 200": 3, "200 to 250": 3, "250 to 300": 2, "over 300": 3}, "percent_of_heat_by_branch": {"1": 23, "2": 23, "3": 23, "4": 7, "5": 2, "6": 3, "7 to 96": 18}, "modes_that_carry_the_most_heat": [{"branch": 3, "at": "q = (0, 0, 1/5)", "equivalent_wavevectors": 2, "frequency_cm-1": 50, "speed_km_per_s": 5.0, "lifetime_ps": null, "percent_of_heat": null}, {"branch": 3, "at": "q = (0, 1/3, 0)", "equivalent_wavevectors": 2, "frequency_cm-1": 68, "speed_km_per_s": 6.2, "lifetime_ps": null, "percent_of_heat": null}, {"branch": 2, "at": "q = (1/5, 0, 0)", "equivalent_wavevectors": 2, "frequency_cm-1": 22, "speed_km_per_s": 3.2, "lifetime_ps": null, "percent_of_heat": null}, {"branch": 3, "at": "q = (1/5, 0, 0)", "equivalent_wavevectors": 2, "frequency_cm-1": 47, "speed_km_per_s": 6.1, "lifetime_ps": null, "percent_of_heat": null}, {"branch": 1, "at": "q = (1/5, 0, 0)", "equivalent_wavevectors": 2, "frequency_cm-1": 22, "speed_km_per_s": 3.2, "lifetime_ps": null, "percent_of_heat": null}, {"branch": 1, "at": "q = (1/5, 0, 1/5)", "equivalent_wavevectors": 4, "frequency_cm-1": 37, "speed_km_per_s": 2.9, "lifetime_ps": null, "percent_of_heat": null}, {"branch": 2, "at": "q = (1/5, 1/3, 0)", "equivalent_wavevectors": 4, "frequency_cm-1": 49, "speed_km_per_s": 3.8, "lifetime_ps": null, "percent_of_heat": null}, {"branch": 4, "at": "q = (1/5, 0, 1/5)", "equivalent_wavevectors": 4, "frequency_cm-1": 65, "speed_km_per_s": 4.4, "lifetime_ps": null, "percent_of_heat": null}], "heat_capacity_weighted_anharmonic_linewidth_percent_of_frequency": 4.0, "cubic_forces_at_classical_thermal_displacements_percent_of_harmonic": 14, "four_phonon_percent_of_heat_carrying_phonons_scattering": 9, "tunnelling_percent_of_conductivity": 36}, "ground_state": {"method": "r²SCAN", "program": "dft", "energy_above_hull_meV_per_atom": 0, "magnetic_order": "none"}, "notes_on_the_results": {"notes": ["The isotopes' scattering is by Tamura's formula, with each atom's density of modes from our own sum over 10,416 wavevectors, in place of phono3py's widths.", "The four-phonon rates are our own sum of the golden rule. Beside the quartic constants, their amplitude has the cubic ones in second order, which cancel much of the quartic term where stiff bonds swing.", "Resonances, which the three-phonon rates already count, are subtracted from the four-phonon ones, and a rate that then falls below zero is set to zero.", "The conductivity along b may not be converged, since the mesh of phonons has no more wavevectors along b than the coarser one that checks it.", "In a piezoelectric crystal single modes' lifetimes are sensitive to the dynamical quadrupoles, which are left out. So the listed modes have no lifetimes or shares of the heat, and only the speed is given for the carriers.", "The conductivity would be 8% higher without four-phonon scattering, and unchanged in the relaxation-time approximation.", "Our own correction for the longest sound waves, which phono3py's mesh samples poorly, gives 13% of the conductivity.", "The grains' walls are taken to scatter every phonon. The conductivity in grains includes 0.49 W/(m K) of tunnelling, which was calculated again with the walls' scattering added to the modes' widths. The values by axis within one grain include tunnelling.", "Tunnelling isn't calculated again for the mean values without four-phonon scattering and with one isotope of each element, but is held at 0.49 W/(m K).", "By the fitted force constants, the lowest optical mode at Γ is 80 cm⁻¹, with 61% of its kinetic energy on O (26% on O4 and 10% on O2), 18% on Na (12% on Na3) and 12% on C; and the lowest mode of the waves that double the cell, at q = (0, 1/2, 1/2), is 48 cm⁻¹, with 70% of its kinetic energy on O (25% on O4 and 12% on O2), 14% on Na and 12% on C. A mode can be low because its atoms are heavy, so these shares needn't show which atom is held most loosely.", "At 300 K its phonons are strongly damped. Heat then also shifts their frequencies, which is left out, and can change the value by a third or more.", "A separate calculation of its harmonic spectrum, by frozen waves, found no imaginary mode at its own wavevectors."]}, "run_times": {"this_property": ["Drawing of randomly displaced supercells: 4 s on 4 vCPUs (AMD EPYC).", "r²SCAN single point, 68 runs: from 8 s (96 atoms, 4 k-points) to 35 s (160 atoms, 6 k-points) on 16 vCPUs (AMD EPYC), summing to 16 min.", "r²SCAN single point, 6 runs: from 18 s to 21 s (both of those: 96 atoms, 2 k-points) on 4 vCPUs (AMD EPYC), summing to 1.9 min.", "r²SCAN DFPT permittivity and Born charges with their ground state (32 atoms, 32 k-points, further k-points of its own for the field's response): 16 s on 16 vCPUs (AMD EPYC).", "phono3py and our own script, phonon Boltzmann transport with three-phonon scattering and randomly sampled four-phonon processes, after a fit of force constants to given forces (32 atoms, 150 three-phonon q-points): 19 min on 16 vCPUs (AMD EPYC).", "Together these used 9.4 vCPU-hours."]}}